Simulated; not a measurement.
{"formula": "BeZnSn2As4", "space_group": "I-42m", "property": "lattice thermal conductivity", "of": {"temperature_K": 300}, "method": {"name": "the phonons' Boltzmann equation with three-phonon, four-phonon and isotope scattering, and wave-like tunnelling between branches, on forces from r²SCAN", "program": "The DFT code, phono3py 4.13 and FourPhonon 1.3, with our own scripts for the force constants", "known_error": "In our test of r²SCAN near 300 K on 44 crystals that are bonded in three dimensions, it lay typically 13% above single crystals' measured values and 50% above polycrystals', and one in ten was off by a factor of 2."}, "notes": ["Be and Zn are ordered here on sites with like surroundings, over which a real sample may mix them at random. The conductivity is the ordered model's. Scattering by disorder is left out, so the disordered alloy's may be several times lower, above all where it mixes unlike masses.", "The conductivity is a mean over directions, for the perfect lattice as it is at 0 K, whether or not that survives to this temperature.", "The force constants were fitted to the forces in 140 randomly displaced supercells, with Born charges found by perturbation theory with r²SCAN.", "The strongest bonds set the cubic forces' share, which says little of a loosely held atom.", "The carriers' medians are weighted by the heat that each mode carries, and that of the free path needn't be the product of the other two. These medians follow whichever modes still carry the heat, so more scattering can raise them.", "Branches are counted from the lowest at each wavevector.", "The phonons' mesh has 1,210 wavevectors, and a listed mode's share of the heat is that of all its equivalent wavevectors together. The modes nearest Γ also stand for the longer waves that the mesh misses, so their shares, and those of the lowest frequencies, depend on the mesh.", "The grains' walls are taken to scatter every phonon. The values by axis within one grain have the bulk crystal's tunnelling.", "Wavevectors q are in the reciprocal axes of the conventional cell.", "The values leave out spin–orbit coupling.", "The remaining notes are on the crystal's structure and ground state.", "With spin–orbit coupling a gap in r²SCAN is usually too narrow, so it needn't be nearer the real one than the gap without."], "caution": "The crystal's structure or ground state is in some doubt; see the notes after the results.", "values": {"conductivity_W_per_m_K": 20, "conductivity_by_axis_W_per_m_K": {"a": 21, "b": 21, "c": 17}, "isotopically_pure_conductivity_W_per_m_K": 21, "conductivity_in_100_nm_grains_W_per_m_K": 7.6, "conductivity_by_axis_within_one_100_nm_grain_W_per_m_K": {"a": 8.6, "b": 8.6, "c": 5.6}, "frequency_below_which_heat_is_carried_in_100_nm_grains_cm-1": {"50%": 67, "90%": 166}, "percent_of_heat_by_the_lowest_three_branches_in_100_nm_grains": 55, "lattice_thermal_diffusivity_mm2_per_s": 13, "isochoric_heat_capacity_MJ_per_m3_K": 1.59, "heat_carriers": {"median_free_path_nm": 200, "median_speed_km_per_s": 2.3, "median_lifetime_ps": 68, "percent_of_heat_capacity_that_carries_half_the_heat": 1.1}, "frequency_below_which_heat_is_carried_cm-1": {"50%": 46, "90%": 93}, "percent_of_heat_by_frequency_cm-1": {"0 to 20": 12, "20 to 40": 31, "40 to 60": 23, "60 to 80": 19, "80 to 100": 8, "100 to 120": 2, "120 to 140": 1, "over 140": 5}, "percent_of_heat_by_branch": {"1": 30, "2": 21, "3": 26, "4": 4, "5": 3, "6": 4, "7 to 24": 11}, "modes_that_carry_the_most_heat": [{"branch": 3, "at": "q = (1/11, 0, 0)", "equivalent_wavevectors": 4, "frequency_cm-1": 23, "speed_km_per_s": 4.4, "lifetime_ps": 440, "percent_of_heat": 5.3}, {"branch": 1, "at": "q = (1/11, 0, 1/5)", "equivalent_wavevectors": 8, "frequency_cm-1": 18, "speed_km_per_s": 2.2, "lifetime_ps": 760, "percent_of_heat": 4.3}, {"branch": 3, "at": "q = (1/11, 0, 1/5)", "equivalent_wavevectors": 8, "frequency_cm-1": 37, "speed_km_per_s": 4.5, "lifetime_ps": 120, "percent_of_heat": 3.0}, {"branch": 3, "at": "q = (0, 0, 1/5)", "equivalent_wavevectors": 2, "frequency_cm-1": 25, "speed_km_per_s": 4.2, "lifetime_ps": 370, "percent_of_heat": 2.5}, {"branch": 1, "at": "q = (1/11, 1/11, 0)", "equivalent_wavevectors": 4, "frequency_cm-1": 17, "speed_km_per_s": 2.2, "lifetime_ps": 800, "percent_of_heat": 2.3}, {"branch": 2, "at": "q = (1/11, 0, 0)", "equivalent_wavevectors": 4, "frequency_cm-1": 16, "speed_km_per_s": 3.0, "lifetime_ps": 340, "percent_of_heat": 1.9}, {"branch": 1, "at": "q = (2/11, 1/11, 1/5)", "equivalent_wavevectors": 16, "frequency_cm-1": 32, "speed_km_per_s": 2.4, "lifetime_ps": 160, "percent_of_heat": 1.6}, {"branch": 3, "at": "q = (1/11, 1/11, 0)", "equivalent_wavevectors": 4, "frequency_cm-1": 35, "speed_km_per_s": 4.6, "lifetime_ps": 140, "percent_of_heat": 1.6}], "heat_capacity_weighted_anharmonic_linewidth_percent_of_frequency": 0.51, "cubic_forces_at_classical_thermal_displacements_percent_of_harmonic": 17, "four_phonon_percent_of_heat_carrying_phonons_scattering": 10, "tunnelling_percent_of_conductivity": 0}, "structure": {"cell": {"a": 5.781, "c": 11.359}, "sites": [["Be", "2a", 0, 0, 0], ["Zn", "2b", 0, 0, 0.5], ["Sn", "4d", 0, 0.5, 0.25], ["As", "8i", 0.2364, 0.2364, 0.1066]], "relaxed_in": "r²SCAN", "starting_structure": "a calculated one from the Alexandria database"}, "ground_state": {"method": "r²SCAN", "program": "dft", "energy_above_hull_meV_per_atom": 4, "magnetic_order": "none"}, "notes_on_the_results": {"notes": ["The conductivity would be 12% higher without four-phonon scattering, and 2% lower in the relaxation-time approximation.", "Our own correction for the longest sound waves, which phono3py's mesh samples poorly, gives 12% of the conductivity.", "By the fitted force constants, the lowest optical mode at Γ is 75 cm⁻¹, moving the atoms mostly perpendicular to c, with 44% of its kinetic energy on As, 29% on Zn and 26% on Sn; and the lowest mode of the waves that double the cell, at q = (1/2, 1/2, 0), is 52 cm⁻¹, moving the atoms mostly perpendicular to c, with 64% of its kinetic energy on Sn and 36% on As.", "A separate calculation of its harmonic spectrum, by frozen waves, found no imaginary mode at its own wavevectors.", "The remaining notes are on the crystal's structure and ground state.", "In r²SCAN, a gap as narrow as this crystal's is often half the real one, or less."]}, "run_times": {"this_property": ["Drawing of randomly displaced supercells: 1 s on 4 vCPUs (AMD EPYC).", "r²SCAN single point, 80 runs: from 9 s (32 atoms, 12 k-points) to 34 s (40 atoms, 16 k-points) on 16 vCPUs, summing to 17 min.", "r²SCAN single point, 64 runs: from 15 s (24 atoms, 9 k-points) to 30 s (24 atoms, 18 k-points) on 4 vCPUs (AMD EPYC), summing to 24 min.", "r²SCAN DFPT permittivity and Born charges with their ground state (8 atoms, 200 k-points, further k-points of its own for the field's response): 60 s on 16 vCPUs (AMD EPYC).", "phono3py and FourPhonon, phonon Boltzmann transport with three-phonon scattering and randomly sampled four-phonon processes, after a fit of force constants to given forces (8 atoms, 1,210 three-phonon q-points): 2.9 min on 16 vCPUs (Intel Xeon).", "Together these used 7.2 vCPU-hours."]}}